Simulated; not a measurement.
{"formula": "Zn2Pt3O8", "space_group": "C2/m", "property": "orbital make-up of the electronic states", "method": {"name": "r²SCAN, with Löwdin's projections of the states", "program": "our DFT code", "known_error": "In our tests on 61 crystals, our DFT code and VASP agreed within 0.05 eV on a centre and 1 point on a share nine times in ten, but another choice of orbitals often changes a share by 10 to 60% of itself, and typically moves a centre by 0.1 eV, or by 0.3 for an early metal's d and 0.7 for a metal's p."}, "notes": ["Our DFT code projects the states on free atoms' orbitals, made orthogonal by Löwdin's method, and our own script averages over energy, so counts and shares are approximate.", "A shell's centre is the mean energy of the middle 80% of its filled states, over all its element's atoms, and its marks are the means around their 10% and 90% points. Its count includes its share of the bonds, so a formally empty shell has one too.", "What a shell has below the lowest energy that is counted, as in the 2s bands of N, O and F, is left out, so its count can be short.", "In our tests against measurement (in arXiv:1505.05245 and arXiv:2007.11150), r²SCAN put the d states of Zn and Cd 1.6 to 3.2 eV too high.", "Energies are from the valence-band top, and states are counted down to −12 eV, or −17 for Zn 3d. A shell may have gaps between its marks, so its centre is a mean and needn't be a level. Weight in a distant band can pull a mark far out, and the centre too.", "The shares of the highest filled and the lowest empty state are means over any states that are degenerate with them. Those within 0.3 eV can differ, since a flatter band nearby can outweigh that state.", "The rest of the states lies in shells that aren't named, such as most elements' outer s, or in no orbital, as between the atoms. Most metals' empty p shells aren't projected on, so their neighbours' counts and shares take in part of that weight.", "These states are calculated without spin–orbit coupling, which would split Pt 5d.", "The remaining notes are on the crystal's structure and ground state.", "The gap of an oxide of Zn, Cd, In or tetravalent Sn in r²SCAN is often half the real one."], "values": {"filled_shells": {"Zn 3d": {"electrons_per_atom": 9.9, "centre_eV": -5.5, "lower_mark_eV": -6.7, "upper_mark_eV": -3.9}, "Pt 5d": {"electrons_per_atom": 7.6, "centre_eV": -4.03, "lower_mark_eV": -7.5, "upper_mark_eV": -0.9}, "O 2p": {"electrons_per_atom": 5.0, "centre_eV": -4.34, "lower_mark_eV": -7.4, "upper_mark_eV": -1.1}}, "shares_within_0.3_eV_of_the_valence_band_top_percent": {"O 2p": 58, "Pt 5d": 38, "Zn 3d": 1, "the rest": 3}, "shares_within_0.3_eV_of_the_conduction_band_bottom_percent": {"Pt 5d": 49, "O 2p": 31, "the rest": 20}, "shares_of_the_highest_filled_state_percent": {"O 2p": 60, "Pt 5d": 36, "Zn 3d": 1, "the rest": 2}, "shares_of_the_lowest_empty_state_percent": {"Pt 5d": 48, "O 2p": 28, "the rest": 23}}, "structure": {"cell": {"a": 9.559, "b": 6.022, "c": 5.319, "beta": 100.87}, "sites": [["Zn", "4i", 0.3056, 0, 0.9224], ["Pt", "2a", 0, 0, 0], ["Pt", "4h", 0, 0.2509, 0.5], ["O", "4i", 0.1049, 0, 0.3643], ["O", "4i", 0.3935, 0, 0.6225], ["O", "8j", 0.1224, 0.2273, 0.8569]], "relaxed_in": "r²SCAN", "starting_structure": "a calculated one from the Alexandria database"}, "ground_state": {"method": "r²SCAN", "program": "our DFT code", "energy_above_hull_meV_per_atom": 40, "magnetic_order": "none"}, "run_times": {"this_property": ["Our DFT code, r²SCAN single point with density of states (13 atoms, 5×5×5 k-mesh, 11×11×11 k-mesh for the density of states): 34 s on 16 vCPUs (AMD EPYC)."]}}